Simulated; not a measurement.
{"what": "Modifying a surface, as before an etch: N replaced by 2 O, on bare VN(100)", "coverage": "4 exchanges in the cell, which is 6.0 per nm², or 1/2 for each (1×1) cell of the unreconstructed face", "series": "The coverage changes, through 1, 2, 4, 6 and 8 in the cell.", "method": "Plane-wave PAW DFT in our DFT code, with a smooth cutoff centred on 570 eV, a shifted 4×4 mesh, a dipole correction, and Gaussian smearing of 0.2 eV, extrapolated to zero. Slabs and gases were relaxed in r²SCAN+rVV10. RPBE and rev-vdW-DF2 are single points on the r²SCAN+rVV10 structures and lattice, and of those only rev-vdW-DF2 has dispersion. The cell keeps the untreated lattice, so a modified layer can be strained. Energies have no zero-point, thermal or spin–orbit terms, and none is a barrier. Each slab's energy had a search for lower electronic states, spin-polarised ones included. Each gas is the lowest of a few shapes, in each functional's own lowest spin, which needn't be the measured ground state.", "starting_surface": "V₃₂N₃₂, over 67.0 Å². The slab was cut from the bulk crystal, with 4 atomic layers. The lowest 2 are held at the bulk's places.", "search": "Basin hopping with short anneals, on the learned potentials PET-MAD-XS and PET-MAD-S (1.6), which have no spin, tried 12,169 structures, with the added atoms on the surface, in its bonds and beneath it. From the lowest, 200 more were tried on another learned potential. The lowest structures on like materials and at a neighbouring coverage (after a further search) were also tried here, first on a learned potential. The surface's own atoms could move, but none was added or lost beyond the exchange, which fixes only the net composition. A structure didn't count if a molecule had come off, if two like added atoms had bonded, if one lay among the held atoms, or if it stood over 6 Å above the starting top. DFT calculated 22 of them and relaxed 15, with PET-MAD-S choosing the optimiser's steps. The lowest in this cell needn't be the real surface's form, nor one that it can reach.", "known_errors": "This surface's values haven't been checked against measurements. On elemental metals, r²SCAN+rVV10 overbound 14 measured adatoms by a mean 12% of their bonds (0.41 eV), and RPBE erred by 5%. Against nine measured enthalpies of reactions among main-group gases, the bare electronic energies were off by a mean 2% (0.16 eV) in r²SCAN+rVV10, 8% in RPBE, 5% in rev-vdW-DF2 and 2% in HSE06. Against four of tungsten's fluorides, which also lack spin–orbit coupling, r²SCAN+rVV10 overbound by a mean 7% (0.9 eV). Removal energies haven't been checked against measurements, and aren't etch rates. They can jump by several eV between coverages, with how well the hole heals. Of about 1,600 whose remaining atoms another calculation also reached, a fifth were over 10% lower with the rest in its lowest known form. RPBE's removal energies can be far below the others'. In one test each on Si, TiN and HfO₂, relaxing the slabs in RPBE at its own volume raised them by 1, 5 and 19% (up to 0.65 eV), which closed under a fifth of that difference. A second search, twice as hard and from another seed, ended over 0.05 eV a cell above or below the first in 3 of 78 plain overlayers, and in 33 of 76 rebuilt layers. Those 33 differed by a median 3% of the mean reaction energy (0.04 eV), and four by over 10%. On the same structures and one k-point, VASP differed from our DFT code by a mean 0.7% in both 173 reaction energies (0.01 eV) and 100 removal energies (0.03 eV). Lower structures can still have been missed. A rebuilt layer's shift of levels depends on the structure that its search ended in, which all the methods share. In 76 such layers a second search moved it by a mean 22% (0.24 eV) in r²SCAN+rVV10, and by up to 2 eV, with a change of sign. It moved 78 plain overlayers' shifts by a mean 4%, and seven of those by 0.05 to 0.5 eV. ", "doubts": ["Some of these results are doubtful; see the notes after them."], "lowest_structure_in_r²SCAN+rVV10": "Back bonds broken in the cell, besides those of the atoms that were exchanged: 2. Added atoms that lie beneath a neighbour: 1. Atoms other than H, N, O, S and halogens that lie over 1.2 Å from the starting places that they best match: 1 V (up to 3.0 Å; 1 lifted by over 1.5 Å, and at most 1.9).", "reaction_energies_eV (negative is downhill)": [{"reaction": "N(surface) + 2 H₂O(g) → 2 O(surface) + NH₃(g) + 1/2 H₂(g)", "mean_from_the_starting_surface": {"r²SCAN+rVV10": -1.53, "RPBE": -0.79, "rev-vdW-DF2": -0.94}, "methods_on_its_sign": "they agree", "mean_from_2_to_4_in_the_cell": {"r²SCAN+rVV10": -1.59, "RPBE": -0.71, "rev-vdW-DF2": -0.92}}, {"reaction": "N(surface) + O₂(g) → 2 O(surface) + 1/2 N₂(g)", "mean_from_the_starting_surface": {"r²SCAN+rVV10": -5.5, "RPBE": -4.7, "rev-vdW-DF2": -4.95}, "methods_on_its_sign": "they agree"}], "taking_off_an_atom": {"about": "The energy to take one atom of the surface into the gas, alone or with ligands from within 5 Å. PET-MAD-S ranked up to 12 unlike atoms that have enough within that reach, mostly with only their own and the nearest others, and DFT relaxed what the easiest of those left behind. That had no further search, so each value is an upper bound on its reaction's energy in this cell. A lone atom was taken from a modified site. Bonds and moves are net changes, since a like atom can drop into the hole. Only these products were tried.", "from_this_surface": [{"leaves_as": "VO(g)", "its_unpaired_electrons_in_r²SCAN+rVV10": 3, "energy_eV": {"r²SCAN+rVV10": 6.16, "RPBE": 4.36, "rev-vdW-DF2": 5.55}, "methods_on_the_sign": "they agree", "bonds_cut": {"V–N": 2, "V–O": 2}, "net_bonds_gained_by_the_rest": {"V–N": -1}, "its_ligands": "It had 1 of its 1 ligand already.", "atoms_tried": 8, "largest_move_of_the_rest_Å": 0.29, "doubts": ["Some of these results are doubtful; see the notes after them."], "notes_on_the_results": {"doubts": ["In r²SCAN+rVV10 the program warned of: unconfirmed state.", "In RPBE the program warned of: unconfirmed state.", "In rev-vdW-DF2 the program warned of: unconfirmed state."]}}, {"leaves_as": "VO₂(g)", "its_unpaired_electrons_in_r²SCAN+rVV10": 1, "energy_eV": {"r²SCAN+rVV10": 6.15, "RPBE": 3.9, "rev-vdW-DF2": 5.22}, "methods_on_the_sign": "they agree", "bonds_cut": {"V–N": 1, "V–O": 3}, "net_bonds_gained_by_the_rest": {"V–N": -1}, "its_ligands": "It had 2 of its 2 ligands already.", "atoms_tried": 8, "largest_move_of_the_rest_Å": 0.62, "doubts": ["Some of these results are doubtful; see the notes after them."], "notes_on_the_results": {"doubts": ["It's magnetic in r²SCAN+rVV10 (37.6 μB over all atoms) but hardly or not at all in rev-vdW-DF2, so that may be r²SCAN's known excess of magnetism.", "In r²SCAN+rVV10 the program warned of: unconfirmed state.", "In RPBE the program warned of: unconfirmed state.", "In rev-vdW-DF2 the program warned of: unconfirmed state."]}}, {"leaves_as": "NO(g)", "its_unpaired_electrons_in_r²SCAN+rVV10": 1, "energy_eV": {"r²SCAN+rVV10": 7.11, "RPBE": 5.56, "rev-vdW-DF2": 6.32}, "methods_on_the_sign": "they agree", "bonds_cut": {"V–N": 5, "V–O": 1}, "net_bonds_gained_by_the_rest": {"V–N": 1}, "its_ligands": "It had none of its 1 ligand, and took 1 from other atoms.", "atoms_tried": 4, "largest_move_of_the_rest_Å": 0.68, "doubts": ["Some of these results are doubtful; see the notes after them."], "notes_on_the_results": {"doubts": ["It's magnetic in r²SCAN+rVV10 (39.1 μB over all atoms) but hardly or not at all in rev-vdW-DF2, so that may be r²SCAN's known excess of magnetism.", "In r²SCAN+rVV10 the program warned of: unconfirmed state."]}}], "from_the_starting_surface": [{"leaves_as": "V(g)", "its_unpaired_electrons_in_r²SCAN+rVV10": 5, "energy_eV": {"r²SCAN+rVV10": 7.63, "RPBE": 6.79, "rev-vdW-DF2": 8.02}, "methods_on_the_sign": "they agree", "bonds_cut": {"V–N": 5}, "atoms_tried": 1, "largest_move_of_the_rest_Å": 0.19, "doubts": ["Some of these results are doubtful; see the notes after them."], "with_the_rest_in_its_lowest_known_form": {"about": "Another calculation reached a lower structure of the remaining atoms, by taking VBr₄ off the surface with added Br (4 in the cell). Getting there from this one may take several hops, which weren't calculated, or only another order of the spins.", "energy_eV": {"r²SCAN+rVV10": 7.47, "RPBE": 6.84, "rev-vdW-DF2": 8.05}, "doubts": ["Some of these results are doubtful; see the notes after them."], "notes_on_the_results": {"doubts": ["It's magnetic in r²SCAN+rVV10 (34.9 μB over all atoms) but hardly or not at all in rev-vdW-DF2, so that may be r²SCAN's known excess of magnetism.", "In r²SCAN+rVV10 the program warned of: unconfirmed state.", "In RPBE the program warned of: unconfirmed state.", "In rev-vdW-DF2 the program warned of: unconfirmed state."]}}, "notes_on_the_results": {"doubts": ["It's magnetic in r²SCAN+rVV10 (34.2 μB over all atoms) but hardly or not at all in rev-vdW-DF2, so that may be r²SCAN's known excess of magnetism.", "In r²SCAN+rVV10 the program warned of: unconfirmed state.", "In RPBE the program warned of: unconfirmed state.", "In rev-vdW-DF2 the program warned of: unconfirmed state."]}}]}, "the_modified_layer": {"about": "All in r²SCAN+rVV10, as means over each group. For the surface's own atoms, two numbers are the values before and after the modification. Bonds are judged by distance. A back bond joins two of the starting surface's atoms, other than H and terminal groups, and counts as broken once it's 25% longer or another atom has gone into it. ICOHP (more negative for a stronger covalent bond, and not a bond energy) and the bond order ICOBI come from our DFT code's own, still provisional projection, and compare only between bonds of the same elements. Bader's charges are left out where their basins are in doubt. Löwdin's depend on the projection, and show only trends.", "added_atoms": [{"atoms": "3 O, bonded to 2 V", "height_over_those_Å": 1.01, "Bader_charge_e": -1.02, "Löwdin_charge_e": -0.64, "O–V": {"length_Å": 1.825, "range_Å": [1.72, 1.92], "ICOHP_eV": -5.45, "ICOBI": 0.89}}, {"atoms": "2 O, bonded to 4 V", "height_over_those_Å": 0.39, "Bader_charge_e": -1.25, "Löwdin_charge_e": -0.77, "O–V": {"length_Å": 2.019, "range_Å": [1.95, 2.11], "ICOHP_eV": -3.15, "ICOBI": 0.43}}, {"atoms": "1 O, bonded to 4 V, with at least one of those over 0.6 Å above it", "height_over_those_Å": 0.26, "Bader_charge_e": -1.24, "Löwdin_charge_e": -0.76, "O–V": {"length_Å": 2.011, "range_Å": [1.98, 2.06], "ICOHP_eV": -3.18, "ICOBI": 0.43}}, {"atoms": "1 O, bonded to 1 V", "height_over_those_Å": 1.56, "Bader_charge_e": -0.71, "Löwdin_charge_e": -0.35, "O–V": {"length_Å": 1.562, "ICOHP_eV": -11.5, "ICOBI": 2.21}}, {"atoms": "1 O, bonded to 5 V", "height_over_those_Å": 0.33, "Bader_charge_e": -1.34, "Löwdin_charge_e": -0.87, "O–V": {"length_Å": 2.157, "range_Å": [2.05, 2.32], "ICOHP_eV": -2.34, "ICOBI": 0.31}}], "lowest_and_highest_added_atom_over_the_starting_top_Å": [-0.2, 2.0], "mean_distance_to_the_nearest_like_added_atom_Å": {"O": 2.8}, "the_surface's_atoms": [{"atoms": "5 V, bonded to 1 O of the added atoms", "rise_Å": -0.04, "Bader_charge_e": [1.64, 1.73], "change_of_Löwdin_charge_e": 0.08, "size_of_the_Hirshfeld_moment_μB": [1.11, 1.18], "back_bonds_an_atom": {"before": 5.8, "kept": 4.8, "lost_in_the_exchange": 1.0}, "kept_back_bonds": {"to": "N", "length_Å": [2.06, 2.048], "ICOHP_eV": [-3.15, -3.35], "ICOBI": [0.44, 0.482]}}, {"atoms": "2 V, bonded to 2 O of the added atoms", "rise_Å": 0.19, "Bader_charge_e": [1.71, 1.76], "change_of_Löwdin_charge_e": 0.12, "size_of_the_Hirshfeld_moment_μB": [0.89, 1.36], "back_bonds_an_atom": {"before": 5.0, "kept": 3.5, "lost_in_the_exchange": 1.5}, "kept_back_bonds": {"to": "N", "length_Å": [2.017, 2.088], "ICOHP_eV": [-3.65, -3.02], "ICOBI": [0.598, 0.463]}}, {"atoms": "4 V, bonded to 3 O of the added atoms", "rise_Å": 0.27, "Bader_charge_e": [1.69, 1.85], "change_of_Löwdin_charge_e": 0.15, "size_of_the_Hirshfeld_moment_μB": [1.06, 1.2], "back_bonds_an_atom": {"before": 5.0, "kept": 2.5, "broken": 0.2, "lost_in_the_exchange": 2.2}, "kept_back_bonds": {"to": "N", "length_Å": [2.023, 2.049], "ICOHP_eV": [-3.57, -3.34], "ICOBI": [0.576, 0.523]}}, {"atoms": "1 lifted V, bonded to 3 O of the added atoms", "rise_Å": 1.9, "Bader_charge_e": [1.71, 2.06], "change_of_Löwdin_charge_e": 0.3, "size_of_the_Hirshfeld_moment_μB": [0.84, 0.07], "back_bonds_an_atom": {"before": 5.0, "kept": 1.0, "broken": 1.0, "lost_in_the_exchange": 3.0}, "kept_back_bonds": {"to": "N", "length_Å": [2.057, 1.811], "ICOHP_eV": [-3.43, -5.43], "ICOBI": [0.548, 0.979]}}], "broken_back_bonds_in_the_cell": 2, "the_cell's_net_and_summed_absolute_moments_μB": {"before": [5.45, 36.8], "after": [8.48, 37.9], "note": "19.2 of that last sum lies on the held atoms at the slab's back, and not in the modified layer."}}, "levels_eV": {"work_function_before_and_after": {"r²SCAN+rVV10": [3.64, 5.38], "RPBE": [3.5, 5.0], "rev-vdW-DF2": [4.04, 5.39]}, "its_change": {"r²SCAN+rVV10": 1.74, "RPBE": 1.5, "rev-vdW-DF2": 1.35}}, "other_structures": {"others_that_r²SCAN+rVV10_relaxed_to_within_0.01_to_0.2_eV_a_cell": 2, "some_with_other_sites_or_bonds (which needn't be the next lowest)": [{"r²SCAN+rVV10_energy_above_this_one_eV_a_cell": 0.15, "added_atoms": "3 O bonded to 2 V; 3 O bonded to 4 V; 1 O bonded to 1 V; 1 O bonded to 5 V. Broken bonds of the surface's own: 3. New ones: 1."}, {"r²SCAN+rVV10_energy_above_this_one_eV_a_cell": 0.29, "added_atoms": "4 O bonded to 4 V; 2 O bonded to 2 V, with at least one of those over 0.6 Å above it; 1 O bonded to 1 V; 1 O bonded to 2 V. Broken bonds of the surface's own: 1."}, {"r²SCAN+rVV10_energy_above_this_one_eV_a_cell": 1.12, "added_atoms": "4 O bonded to 1 V; 4 O bonded to 5 V. Broken bonds of the surface's own: 0."}]}, "structure": {"about": "Relaxed in r²SCAN+rVV10, in Cartesian Å, and without its 32 deepest atoms.", "cell": [[8.183, 0.0, 0.0], [0.0, 8.183, 0.0], [0.0, 0.0, 26.0]], "added": ["O 5.96 6.15 10.34", "O 2.38 6.62 10.28", "O 2.43 1.68 10.24", "O 0.04 0.11 10.16", "O 6.18 8.17 8.22", "O 0.03 2.09 8.17", "O 4.15 6.06 8.15", "O 4.13 2.10 8.14"], "others": ["V 1.76 0.06 10.04", "V 6.05 6.14 8.78", "V 2.12 6.10 8.47", "V 2.19 2.10 8.41", "N 2.05 4.08 8.36", "N 6.12 4.10 8.32", "N 8.13 6.13 8.29", "V 8.13 7.96 8.27", "N 1.96 0.01 8.24", "V 6.12 2.05 8.21", "V 4.07 4.08 8.15", "V 8.16 4.23 8.14", "V 2.06 8.18 6.30", "N 6.14 2.04 6.26", "N 2.06 6.14 6.25", "V 6.12 4.12 6.24", "V 2.06 4.11 6.24", "N 2.07 2.04 6.20", "V 6.10 8.14 6.19", "N 8.17 8.18 6.18", "V 8.15 6.14 6.18", "N 8.18 4.09 6.18", "N 4.09 4.08 6.17", "N 6.13 6.13 6.16", "V 4.13 6.23 6.15", "N 4.09 8.17 6.14", "V 0.06 2.03 6.12", "V 4.06 1.92 6.11"]}, "notes_on_the_results": {"doubts": ["In r²SCAN+rVV10 the program warned of: unconfirmed state.", "In RPBE the program warned of: unconfirmed state.", "Of the starting surface: It's magnetic in r²SCAN+rVV10 (36.8 μB over all atoms) but hardly or not at all in rev-vdW-DF2, so that may be r²SCAN's known excess of magnetism.", "Of the starting surface: In r²SCAN+rVV10 the program warned of: unconfirmed state.", "Of the starting surface: In RPBE the program warned of: unconfirmed state.", "Of the starting surface: In rev-vdW-DF2 the program warned of: unconfirmed state."]}, "run_times": ["r²SCAN+rVV10 relaxation of the starting surface in our DFT code, with other functionals' single points (64 atoms): 5,488 s on 16 vCPUs (AMD EPYC).", "r²SCAN+rVV10 relaxations of a gas in our DFT code, with other functionals' single points, 9 runs (1 to 4 atoms): 29 to 3,866 s each on 8 vCPUs (AMD EPYC, AMD EPYC 9755).", "relaxations with the treatment undone, on the learned potential PET-MAD-S (1.6): 60 s on 32 vCPUs (Intel Xeon 6975P-C).", "r²SCAN+rVV10 relaxations of the surfaces that products leave behind, in our DFT code, with other functionals' single points, 2 runs (63 to 66 atoms): 2,286 to 13,298 s each on 32 vCPUs (AMD EPYC, AMD EPYC 9755).", "basin hopping on the learned potentials PET-MAD-XS and PET-MAD-S (1.6), 3 runs (68 atoms): 971 to 1,551 s each on 16 vCPUs (AMD EPYC).", "random changes to structures, with no calculation: 9 s on 4 vCPUs (AMD EPYC).", "relaxations with a learned potential, and not DFT, 3 runs (68 atoms): 2 to 29 s each on one shared H100.", "r²SCAN+rVV10 relaxations of a coverage's candidates in our DFT code, with other functionals' single points, 2 runs (68 atoms): 4,815 to 18,784 s each on 32 vCPUs (AMD EPYC, Intel Xeon 6975P-C).", "a look for atoms to remove, on the learned potential PET-MAD-S (1.6): 31 s on 32 vCPUs (AMD EPYC 9755)."]}